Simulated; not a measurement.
{"property": "hyperfine couplings of a paramagnetic defect, as ESR and ENDOR would see them", "host": "bixbyite In₂O₃", "formula": "In2O3", "defect": "Mg on a site of In", "symbol": "Mg_In", "charge": 1, "spin_S": "1", "lies_on": "site 2 of In's 2 kinds (6 O at a mean 2.19 Å in the crystal)", "method": "Every coupling is calculated by DFT, and not measured, in the plane-wave PAW program VASP 6.6.1 (a patched build), with the tensors as in Szász, Hornos, Marsman and Gali (Phys. Rev. B 88, 075202). Each is under its method's name: the screened hybrid HSE06; DD-PBE0, an unscreened hybrid with a share of 1/ε∞ = 0.232 of exact exchange (with ε∞ from r²SCAN in our DFT code); the meta-GGA r²SCAN; or the GGA PBEsol. With less exact exchange a trapped carrier tends to spread further. The cell has 160 sites, on r²SCAN's lattice from our DFT code, with the Γ point alone, a cutoff of 405 eV and the PAW files In_d, Mg_pv and O. The starting structure and the spin came from an earlier search over sites, shapes and spins, in r²SCAN and HSE06 in our DFT code. HSE06 relaxed it at that spin, aiming at forces under 0.05 eV/Å. Each method was then made self-consistent at that one structure and spin, from HSE06's orbitals. The contact term includes VASP's perturbative term for the core's polarisation at O, which VASP finds with a GGA's potential in every method. It leaves out the frozen core's polarisation at In and Mg. No zero-field splitting is given, since this method can't give one for spins on heavier atoms or on separate anions. The calculation is scalar-relativistic, with no spin–orbit coupling, and so has no g shift and no orbital term. It has no vibrations either. Nuclear spins, moments and abundances are from EasySpin's table, after Stone (IAEA INDC(NDS)-0658 and 0650).", "lab_check": "For nuclei other than transition-metal guests' own, the method passed its check against 73 measured couplings of 45 centres: HSE06's median error in a coupling's size was 7%, with 65 within 30%. DD-PBE0's was 7%, r²SCAN's 10% and PBEsol's 19%. HSE06's median error in 16 measured quadrupole couplings' sizes was 8%, and 58 of 71 centres had the point group of their source's model. Signs weren't checked, and many of the measured values were read from abstracts or from others' tables. Another 8 measured centres have no finished calculation.", "known_error": "In tests in HSE06 on a few centres, the largest coupling of the atom with the most spin changed by up to 7% in a cell twice as large (5 centres, in SiC, AlN, Si₃N₄ and HfO₂), by up to 3% with a higher cutoff and finer grids (9 centres), and by under 1% when relaxed further (10). In the first two of those tests, weaker couplings changed by up to 11% and 6%. All of those were at the Γ point. For five more centres in smaller cells of InGaZnO₄, In₂O₃ and ZnO, three of them at a mean-value point, the higher cutoff and finer grids changed none by over 4%. In narrower gaps the spin reaches further, and the errors are larger: for Se⁺ in Si, in PBEsol, 512 sites on a mesh changed the nearest Si's coupling by about 20%, and a weaker one by over a factor of two. Each PAW file was tested on a few small radicals or free ions, against all-electron X2C in PySCF in the same functional, with the coupling's operator by our own code. Each isotope below has VASP's error in a for the worst test with s-like spin, and for the worst with pure p or d spin, whose a comes from polarisation alone, where there was such a test. Those errors are percentages of the all-electron HSE06 value, and a positive one lies on the side away from zero. With p or d spin, much of r²SCAN's and PBEsol's difference from HSE06 in a is this error in the core's treatment, so b and the atoms' spins compare the functionals more fairly. The field gradients weren't tested in that way. Quadrupole couplings of B, Zn, Ga, Ge and In may be somewhat off. Searching 61 defects again, with three times the random moves, found a lower state at 7 of their 183 stable charges (4%).", "definitions": "Couplings are for H = S·A·I, with the state's whole spin S, and include the sign of the isotope's magnetic moment. The isotropic part a is the contact term. The axial part b is half of the dipolar principal value of largest size, so an axial tensor has a + 2b along its axis and a − b across it. At g = 2, 28.0 MHz splits a line by 1 mT. Vzz is the electric field gradient's principal value of largest size, and η is |Vxx − Vyy|/|Vzz|. In the methods other than HSE06, b and Vzz are from the principal values whose axes lie nearest to HSE06's. An atom's spin is the net spin, in electrons, of all the space that is nearer to it than to any other atom, so a vacancy's is shared among its neighbours. The parts by angular momentum are those within its PAW sphere, which misses much of a diffuse orbital and can take in some of a neighbour's. Places are in Å from the defect's middle. They and the axes are in the Cartesian frame of the primitive cell below. A small v is a vacancy.", "notes": ["The search met a lower state, at this charge or another, in which the host had rearranged further or another defect had formed. That state wasn't taken as a start."], "structure_in_HSE06": {"in_words": "One Mg lies on a 6-fold site of In, with 6 O at 2.06 to 2.20 Å.", "atoms_as_element_x_y_z_spin": ["Mg 0.00 0.00 0.00 -0.01", "O -0.96 -1.67 -0.74 0.70", "O 0.91 -1.62 0.93 0.23", "O 1.47 0.74 -1.28 0.00", "O 0.98 1.14 1.46 0.08", "O -1.30 1.09 -1.34 0.03", "O -1.70 0.52 1.30 0.80"]}, "spin_on_all_atoms_by_element": {"HSE06": {"In": -0.05, "Mg": -0.01, "O": 2.06}, "DD-PBE0": {"In": -0.05, "Mg": -0.01, "O": 2.06}, "r²SCAN": {"In": -0.05, "Mg": -0.01, "O": 2.06}, "PBEsol": {"In": -0.02, "Mg": -0.01, "O": 2.03}}, "isotopes": {"²⁵Mg": {"I": "5/2", "γ/2π_MHz/T": -2.608, "Q_barn": 0.199, "natural_abundance_percent": 10.0, "tests_on_radicals": {"with s-like spin": {"all_electron_a_in_HSE06_MHz": -177, "VASP's_error_percent": {"HSE06": 0, "r²SCAN": -6, "PBEsol": 0}}, "VASP's_error_in_b_in_HSE06_percent": 1}}, "¹⁷O": {"I": "5/2", "γ/2π_MHz/T": -5.774, "Q_barn": -0.0256, "natural_abundance_percent": 0.038, "tests_on_radicals": {"with s-like spin": {"all_electron_a_in_HSE06_MHz": -275, "VASP's_error_percent": {"HSE06": 3, "r²SCAN": 15, "PBEsol": 6}}, "with pure p spin": {"all_electron_a_in_HSE06_MHz": -58.8, "VASP's_error_percent": {"HSE06": 5, "r²SCAN": 69, "PBEsol": 19}}, "VASP's_error_in_b_in_HSE06_percent": 2}}, "¹¹⁵In": {"I": "9/2", "γ/2π_MHz/T": 9.386, "Q_barn": 0.77, "natural_abundance_percent": 95.71, "tests_on_radicals": {"with s-like spin": {"all_electron_a_in_HSE06_MHz": 3007, "VASP's_error_percent": {"HSE06": -3, "r²SCAN": 0, "PBEsol": 1}}, "with pure p spin": {"all_electron_a_in_HSE06_MHz": -489, "VASP's_error_percent": {"HSE06": -3, "r²SCAN": 2, "PBEsol": -2}}, "VASP's_error_in_b_in_HSE06_percent": 0}}}, "about_the_shells": "No symmetry was imposed on the runs. The approximate point group has those of the crystal's operations that keep the nearby atoms within 0.07 Å (0.2 Å in a flexible network, if its bonds match), and the main spins and their couplings within 15%, in HSE06 or on a mesh if one was run. Spins and tensors are averaged over it, since the supercell and its k-point often have less symmetry than the defect. Where they split like nuclei by more than that, the group found is too low. A shell is the nuclei of one element that lie about as far from the defect's middle and whose principal values match within about 5% of the largest, by symmetry or by chance. Its values are their mean, and its place, neighbours and axis are those of one of them. Only the defect's own atoms, those with the most spin and the most strongly coupled are given, and none that lies nearly as close to the defect's image in the next cell. The values are for one frozen structure, whose spin can be gathered on fewer atoms than ESR finds. A real centre that hops or tunnels between like distortions shows their average, and one on another of the host's sites may differ.", "approximate_point_group": "C1", "shells": [{"nucleus": "²⁵Mg", "count": 1, "role": "the defect's own", "place_Å": "0.00 0.00 0.00", "from_the_nearest_atom_with_the_most_spin_Å": 2.2, "neighbours": "6 O at 2.06 to 2.20 Å", "spin_on_each_atom": {"HSE06": -0.013, "DD-PBE0": -0.013, "r²SCAN": -0.012, "PBEsol": -0.008}, "spin_in_its_sphere_in_HSE06": {"s": -0.003, "p": -0.003, "d": -0.001}, "isotropic_a_MHz": {"HSE06": 3.25, "DD-PBE0": 3.2, "r²SCAN": 2.79, "PBEsol": 2.38}, "axial_b_MHz": {"HSE06": 0.1, "DD-PBE0": 0.09, "r²SCAN": 0.06, "PBEsol": 0.05}, "principal_values_in_HSE06_MHz": [3.44, 3.18, 3.13], "axis_of_b_in_HSE06": "0.18 -0.69 0.70", "quadrupole_coupling_eQVzz/h_MHz": {"HSE06": 5.57, "DD-PBE0": 5.51, "r²SCAN": 5.04, "PBEsol": 4.35}, "η_in_HSE06": 0.39}, {"nucleus": "¹⁷O", "count": 1, "role": "the one with the most spin in HSE06", "place_Å": "-1.70 0.52 1.30", "neighbours": "1 Mg at 2.20 Å and 2 In at 2.20 to 2.30 Å", "spin_on_each_atom": {"HSE06": 0.798, "DD-PBE0": 0.79, "r²SCAN": 0.677, "PBEsol": 0.524}, "spin_in_its_sphere_in_HSE06": {"s": 0.011, "p": 0.644}, "isotropic_a_MHz": {"HSE06": -20.8, "DD-PBE0": -19.9, "r²SCAN": -40.2, "PBEsol": -10.1}, "core's_part_of_a_in_HSE06_MHz": 51.0, "axial_b_MHz": {"HSE06": -59.2, "DD-PBE0": -58.7, "r²SCAN": -51.0, "PBEsol": -38.2}, "principal_values_in_HSE06_MHz": [-139, 38.8, 38.1], "axis_of_b_in_HSE06": "0.68 0.57 0.47", "quadrupole_coupling_eQVzz/h_MHz": {"HSE06": -14.0, "DD-PBE0": -13.9, "r²SCAN": -11.5, "PBEsol": -8.11}, "η_in_HSE06": 0.15}, {"nucleus": "¹¹⁵In", "count": 1, "place_Å": "-0.37 2.21 2.65", "from_the_nearest_atom_with_the_most_spin_Å": 2.53, "neighbours": "5 O at 2.08 to 2.20 Å", "spin_on_each_atom": {"HSE06": -0.006, "DD-PBE0": -0.006, "r²SCAN": -0.006, "PBEsol": -0.001}, "spin_in_its_sphere_in_HSE06": {"s": -0.01, "p": -0.009, "d": 0.009}, "isotropic_a_MHz": {"HSE06": -132, "DD-PBE0": -129, "r²SCAN": -125, "PBEsol": -78.7}, "axial_b_MHz": {"HSE06": 1.35, "DD-PBE0": 1.33, "r²SCAN": 1.06, "PBEsol": 1.03}, "principal_values_in_HSE06_MHz": [-134, -132, -129], "quadrupole_coupling_eQVzz/h_MHz": {"HSE06": -137, "DD-PBE0": -137, "r²SCAN": -124, "PBEsol": -120}, "η_in_HSE06": 0.65}, {"nucleus": "¹⁷O", "count": 1, "place_Å": "-0.96 -1.67 -0.74", "from_the_nearest_atom_with_the_most_spin_Å": 3.08, "neighbours": "1 Mg at 2.06 Å and 2 In at 2.26 to 2.28 Å", "spin_on_each_atom": {"HSE06": 0.699, "DD-PBE0": 0.69, "r²SCAN": 0.608, "PBEsol": 0.515}, "spin_in_its_sphere_in_HSE06": {"s": 0.011, "p": 0.575}, "isotropic_a_MHz": {"HSE06": -25.2, "DD-PBE0": -24.0, "r²SCAN": -40.4, "PBEsol": -13.6}, "core's_part_of_a_in_HSE06_MHz": 45.8, "axial_b_MHz": {"HSE06": -52.3, "DD-PBE0": -51.7, "r²SCAN": -45.7, "PBEsol": -37.1}, "principal_values_in_HSE06_MHz": [-130, 28.0, 26.2], "axis_of_b_in_HSE06": "0.68 -0.32 0.67", "quadrupole_coupling_eQVzz/h_MHz": {"HSE06": -11.7, "DD-PBE0": -11.6, "r²SCAN": -9.8, "PBEsol": -7.62}, "η_in_HSE06": 0.15}, {"nucleus": "¹¹⁵In", "count": 1, "place_Å": "-2.67 -0.32 -2.17", "from_the_nearest_atom_with_the_most_spin_Å": 3.7, "neighbours": "5 O at 2.09 to 2.20 Å", "spin_on_each_atom": {"HSE06": -0.004, "DD-PBE0": -0.004, "r²SCAN": -0.004, "PBEsol": 0.0}, "spin_in_its_sphere_in_HSE06": {"s": -0.007, "p": -0.006, "d": 0.005}, "isotropic_a_MHz": {"HSE06": -84.3, "DD-PBE0": -82.1, "r²SCAN": -79.8, "PBEsol": -53.1}, "axial_b_MHz": {"HSE06": 0.61, "DD-PBE0": 0.61, "r²SCAN": 0.52, "PBEsol": 0.72}, "principal_values_in_HSE06_MHz": [-85.4, -84.5, -83.1], "axis_of_b_in_HSE06": "0.31 -0.16 0.94", "quadrupole_coupling_eQVzz/h_MHz": {"HSE06": -119, "DD-PBE0": -118, "r²SCAN": -112, "PBEsol": -111}, "η_in_HSE06": 0.53}, {"nucleus": "¹¹⁵In", "count": 1, "place_Å": "2.38 -0.38 2.23", "from_the_nearest_atom_with_the_most_spin_Å": 4.28, "neighbours": "6 O at 2.12 to 2.32 Å", "spin_on_each_atom": {"HSE06": 0.0, "DD-PBE0": 0.0, "r²SCAN": 0.0, "PBEsol": 0.003}, "spin_in_its_sphere_in_HSE06": {"s": -0.005, "p": -0.001, "d": 0.005}, "isotropic_a_MHz": {"HSE06": -62.1, "DD-PBE0": -61.6, "r²SCAN": -73.8, "PBEsol": -58.7}, "axial_b_MHz": {"HSE06": 1.63, "DD-PBE0": 1.71, "r²SCAN": 1.96, "PBEsol": 2.34}, "principal_values_in_HSE06_MHz": [-64.1, -63.3, -58.9], "axis_of_b_in_HSE06": "0.66 0.42 0.62", "quadrupole_coupling_eQVzz/h_MHz": {"HSE06": -115, "DD-PBE0": -115, "r²SCAN": -111, "PBEsol": -111}, "η_in_HSE06": 0.43}, {"nucleus": "¹¹⁵In", "count": 1, "place_Å": "-2.66 -0.44 3.03", "from_the_nearest_atom_with_the_most_spin_Å": 2.2, "neighbours": "6 O at 2.13 to 2.20 Å", "spin_on_each_atom": {"HSE06": -0.009, "DD-PBE0": -0.009, "r²SCAN": -0.009, "PBEsol": -0.007}, "spin_in_its_sphere_in_HSE06": {"s": -0.005, "p": -0.007, "d": -0.001}, "isotropic_a_MHz": {"HSE06": -59.7, "DD-PBE0": -59.2, "r²SCAN": -60.2, "PBEsol": -53.8}, "axial_b_MHz": {"HSE06": -1.48, "DD-PBE0": -1.48, "r²SCAN": -1.54, "PBEsol": -1.05}, "principal_values_in_HSE06_MHz": [-62.7, -58.9, -57.6], "axis_of_b_in_HSE06": "-0.09 -0.14 0.99", "quadrupole_coupling_eQVzz/h_MHz": {"HSE06": -97.2, "DD-PBE0": -96.7, "r²SCAN": -89.3, "PBEsol": -90.1}, "η_in_HSE06": 0.15}, {"nucleus": "¹⁷O", "count": 1, "place_Å": "0.91 -1.62 0.93", "from_the_nearest_atom_with_the_most_spin_Å": 3.39, "neighbours": "1 Mg at 2.08 Å and 3 In at 2.19 to 2.32 Å", "spin_on_each_atom": {"HSE06": 0.227, "DD-PBE0": 0.232, "r²SCAN": 0.262, "PBEsol": 0.272}, "spin_in_its_sphere_in_HSE06": {"s": 0.006, "p": 0.201}, "isotropic_a_MHz": {"HSE06": -18.2, "DD-PBE0": -17.4, "r²SCAN": -23.5, "PBEsol": -11.2}, "core's_part_of_a_in_HSE06_MHz": 16.3, "axial_b_MHz": {"HSE06": -18.7, "DD-PBE0": -19.1, "r²SCAN": -21.1, "PBEsol": -20.9}, "principal_values_in_HSE06_MHz": [-55.5, 0.6, 0.37], "axis_of_b_in_HSE06": "0.74 0.15 0.66", "quadrupole_coupling_eQVzz/h_MHz": {"HSE06": -3.15, "DD-PBE0": -3.26, "r²SCAN": -3.78, "PBEsol": -3.92}, "η_in_HSE06": 0.58}], "agreement_between_methods": {"about": "Each is against HSE06. The overlap is 1 − Σ|s − s′|/Σ(|s| + |s′|) over all atoms, and is 1 where their spins are the same. The counts and the mean are over the shells above that have a principal value of 5 MHz or more in HSE06, and the mean is of the changes' sizes, in the principal value whose axis lies nearest to that of HSE06's largest. DD-PBE0 has nearly HSE06's share of exact exchange in this host, so their agreement is little test.", "DD-PBE0": {"overlap_of_the_atoms'_spins": 0.99, "shells_with_the_same_sign_of_a": "7 of 7", "same_strongest_shell": true, "mean_change_in_the_largest_principal_value_percent": 1}, "r²SCAN": {"overlap_of_the_atoms'_spins": 0.9, "shells_with_the_same_sign_of_a": "7 of 7", "same_strongest_shell": true, "mean_change_in_the_largest_principal_value_percent": 8}, "PBEsol": {"overlap_of_the_atoms'_spins": 0.78, "shells_with_the_same_sign_of_a": "7 of 7", "same_strongest_shell": false, "mean_change_in_the_largest_principal_value_percent": 24}}, "host_crystal": {"space_group": "Ia-3", "primitive_cell_Å": ["5.0785 5.0785 5.0785", "5.0785 -5.0785 -5.0785", "-5.0785 5.0785 -5.0785"], "supercell_matrix": [[-1, 1, 0], [-1, -1, -2], [-1, -2, -1]], "nearest_image_Å": 14.4}, "run_times": ["a rough start in PBEsol or PBEsol+U, an HSE06 relaxation, and the couplings in HSE06 and then in the three other methods, in VASP (160 atoms): 6,442 s on 32 vCPUs (AMD EPYC)."]}